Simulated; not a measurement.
{"formula": "Gd2O3", "space_group": "R-3c", "property": "Mössbauer parameters", "of": {"nucleus": "155Gd"}, "method": {"name": "r²SCAN", "program": "dft", "known_error": "In our tests its isomer shifts missed 17 measured ones by 0.02 mm/s on average, of a range of 0.7."}, "notes": ["The parameters are for atoms at rest. Velocities are for the γ ray of 86.5 keV. The coupling is eQVzz, for the ground level's tabulated quadrupole moment Q of +1270 mb (Stone, IAEA, INDC(NDS)-0833, 2021).", "The isomer shift is against a source in SmPd₃, from the density at the nucleus by a straight line that is fitted to the measured shifts of 17 sites. Thirteen of those sites are in closely related silicides, and none is in an oxide. In our tests on three metals, Vzz was 0.4 to 1.6 times the measured one.", "Spin–orbit coupling is left out, which can move the gradients at and beside Gd. In our tests it moved some heavy elements' by next to nothing, and Bi's in Bi₂Se₃ by over half.", "The gradients are those of the magnetic state, whose order, uneven filling of the orbitals or slight distortion can give a site a gradient or an asymmetry that the structure's symmetry forbids.", "The remaining notes are on the crystal's structure and ground state.", "The gap in r²SCAN is typically 20 to 30% too narrow, by our tests.", "r²SCAN can choose the wrong magnetic order, or give one to a crystal that really has none."], "caution": "The crystal's structure or ground state is in some doubt; see the notes after the results.", "values": {"sites": {"Gd": {"isomer_shift_mm_per_s": 0.49, "quadrupole_coupling_mm_per_s": 5.15, "Vzz_1e21_V_per_m2": 11.7, "asymmetry": 0, "Vzz_axis": "along c"}}}, "structure": {"cell": {"a": 5.899, "c": 15.235}, "sites": [["Gd", "12c", 0, 0, 0.1406], ["O", "18e", 0.2907, 0, 0.25]], "relaxed_in": "r²SCAN", "starting_structure": "a calculated one from the Alexandria database"}, "ground_state": {"method": "r²SCAN", "program": "dft", "energy_above_hull_meV_per_atom": 49, "magnetic_order": "antiferromagnetic"}, "notes_on_the_results": {"notes": ["No hyperfine field is given, since in our tests at Eu and Gd its contact part was 3 to 8 times the whole measured field.", "The remaining notes are on the crystal's structure and ground state.", "The crystal lies 49 meV per atom above another structure of this formula, a measured one (COD 4004084) in space group Ia-3."]}, "run_times": {"this_property": ["r²SCAN single point with electric field gradients (10 atoms, 320 k-points, spin-polarised): 82 s on 4 vCPUs (AMD EPYC)."]}}